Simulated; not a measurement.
{"formula": "Mo3Mn8Si8", "space_group": "Pnma", "property": "orbital make-up of the electronic states", "method": {"name": "r²SCAN, with Löwdin's projections of the states", "program": "our DFT code", "known_error": "In our tests on 61 crystals, our DFT code and VASP agreed within 0.05 eV on a centre and 1 point on a share nine times in ten, but another choice of orbitals often changes a share by 10 to 60% of itself, and typically moves a centre by 0.1 eV, or by 0.3 for an early metal's d and 0.7 for a metal's p."}, "notes": ["Our DFT code projects the states on free atoms' orbitals, made orthogonal by Löwdin's method, and our own script averages over energy, so counts and shares are approximate.", "A shell's centre is the mean energy of the middle 80% of its filled states, over all its element's atoms, and its marks are the means around their 10% and 90% points. Its count includes its share of the bonds, so a formally empty shell has one too.", "Energies are from the Fermi level, and states are counted down to −12 eV, or −17 for Mo 4d and Si 3p. A shell may have gaps between its marks, so its centre is a mean and needn't be a level. Weight in a distant band can pull a mark far out, and the centre too.", "Densities of states are of both spins, and are converged to about 5%, except beside narrow peaks and in dips. Those at the Fermi level are averaged over about 0.1 eV, so beside a steep edge they take in its tail.", "The rest of the states lies in shells that aren't named, such as most elements' outer s, or in no orbital, as between the atoms. Most metals' empty p shells aren't projected on, so their neighbours' counts and shares take in part of that weight.", "The remaining notes are on the crystal's structure and ground state.", "r²SCAN can give a metal moments that are too large, or that the real one lacks, and can choose the wrong order.", "r²SCAN's large moments on Mn made several metals' volumes over 5% too large in our tests."], "caution": "The crystal's structure or ground state is in some doubt; see the notes after the results.", "structure": {"cell": {"a": 12.958, "b": 4.897, "c": 15.464}, "sites": [["Mo", "4c", 0.071, 0.25, 0.1966], ["Mo", "4c", 0.2505, 0.25, 0.4766], ["Mo", "4c", 0.3652, 0.25, 0.043], ["Mn", "4c", 0.1243, 0.25, 0.9961], ["Mn", "4c", 0.1347, 0.25, 0.6517], ["Mn", "4c", 0.3132, 0.25, 0.7497], ["Mn", "4c", 0.4509, 0.25, 0.5962], ["Mn", "8d", 0.0598, -0.0007, 0.3778], ["Mn", "8d", 0.1346, 0.0035, 0.827], ["Si", "4c", 0.0515, 0.25, 0.5152], ["Si", "4c", 0.2081, 0.25, 0.3085], ["Si", "4c", 0.2729, 0.25, 0.9002], ["Si", "4c", 0.4143, 0.25, 0.1983], ["Si", "4c", 0.45, 0.25, 0.4391], ["Si", "4c", 0.4981, 0.25, 0.7471], ["Si", "8d", 0.216, 0.0059, 0.118]], "relaxed_in": "r²SCAN", "starting_structure": "a calculated one from the Materials Project"}, "values": {"filled_shells": {"Mo 4d": {"electrons_per_atom": 5.6, "centre_eV": -2.92, "lower_mark_eV": -6.7, "upper_mark_eV": -0.7}, "Mn 3d": {"electrons_per_atom": 5.9, "centre_eV": -2.57, "lower_mark_eV": -4.8, "upper_mark_eV": -0.8}, "Si 3p": {"electrons_per_atom": 3.0, "centre_eV": -4.3, "lower_mark_eV": -7.8, "upper_mark_eV": -1.6}}, "states_at_the_fermi_level_per_eV_per_atom": 0.36, "mean_states_per_eV_per_atom_in_ranges_from_the_fermi_level": {"−1.5 to 0 eV": 0.7, "−0.3 to 0 eV": 0.45, "0 to 0.3 eV": 0.43, "0 to 1.5 eV": 0.55}, "shares_at_the_fermi_level_percent": {"Mn 3d": 55, "Mo 4d": 27, "Si 3p": 11, "the rest": 7}, "states_at_the_fermi_level_per_eV_per_atom_of_its_element": {"Mo 4d": 0.62, "Mn 3d": 0.48, "Si 3p": 0.092}}, "ground_state": {"method": "r²SCAN", "program": "our DFT code", "energy_above_hull_meV_per_atom": 0, "magnetic_order": "antiferromagnetic"}, "notes_on_the_results": {"notes": ["Within 1.5 eV of the Fermi level the density of states, per eV and atom and averaged over about 0.1 eV, is highest (1.05) at −1.20 eV. Within 1.5 eV of the Fermi level it is lowest (0.36) at the Fermi level.", "The remaining notes are on the crystal's structure and ground state.", "A non-collinear magnetic order, of which none was calculated, is likely to be lower."]}, "run_times": {"this_property": ["Our DFT code, r²SCAN single point with density of states (76 atoms, 63 k-points, 350-point k-mesh for the density of states, spin-polarised): 49 min on 16 vCPUs (AMD EPYC)."]}}